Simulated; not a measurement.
{"formula": "Ba2CaCu2ZnO6", "space_group": "P4/mmm", "property": "magnetic ground state among collinear orders", "method": {"name": "r²SCAN+U (U = 3 eV on Cu)", "program": "dft", "known_error": "It can choose the wrong order, or give one to a crystal that really has none, and on three antiferromagnets of divalent Cu in our tests, r²SCAN with a U made the strongest coupling 1.3 to 1.9 times the measured one. Its competing phases and elements may have used any of our builds. Put on one zero, their energies agreed within 0.13 meV per atom in nine of ten, but about one magnetic run in fifty ended in another state."}, "notes": ["The moments are spins alone, and a site's is that within a sphere whose radius is about 0.4 of its atom's shortest bond.", "In our tests on ten oxides and oxychlorides of divalent Cu, the gap in r²SCAN with a U missed measured ones by 0.4 eV on average, and was from 1.0 too narrow to 0.4 too wide."], "caution": "Some of these results are doubtful; see the notes after them.", "values": {"magnetic_order": "antiferromagnetic", "kind_of_order_is_decided_in_this_method": true, "net_moment_μB_per_formula_unit": 0.0, "site_moments_μB": {"Cu": [0.55, -0.55]}, "list_of_orders": [{"order": "the ground state's order (spins opposed in all of the Cu–Cu pairs at 2.99 Å, all at 3.87 Å and all at 9.46 Å)", "energy_meV_per_magnetic_atom": -158}, {"order": "spins opposed in all of the Cu–Cu pairs at 2.99 Å, all at 3.87 Å and none at 9.46 Å", "energy_meV_per_magnetic_atom": -158}, {"order": "spins opposed in none of the Cu–Cu pairs at 2.99 Å, all at 3.87 Å and all at 9.46 Å", "energy_meV_per_magnetic_atom": -156}, {"order": "spins opposed in none of the Cu–Cu pairs at 2.99 Å, all at 3.87 Å and none at 9.46 Å", "energy_meV_per_magnetic_atom": -156}, {"order": "parallel spins (0.2 μB on Cu)", "energy_meV_per_magnetic_atom": 0}]}, "structure": {"cell": {"a": 3.872, "c": 12.418}, "sites": [["Ba", "2g", 0, 0, 0.2784], ["Ca", "1a", 0, 0, 0], ["Cu", "2h", 0.5, 0.5, 0.1212], ["Zn", "1d", 0.5, 0.5, 0.5], ["O", "2h", 0.5, 0.5, 0.3595], ["O", "4i", 0, 0.5, 0.1252]], "relaxed_in": "r²SCAN+U (U = 3 eV on Cu)", "starting_structure": "a calculated one from the Alexandria database"}, "ground_state": {"method": "r²SCAN+U", "program": "dft", "energy_above_hull_meV_per_atom": 59}, "notes_on_the_results": {"notes": ["By their coarse meshes of k-points, the list's energies can be several meV off.", "Spins are opposed in all of the Cu–Cu pairs at 3.01 Å and in all at 3.87 Å. The spins form (112) layers 1.3 Å apart, two up and two down. The pairs that O bridges at over 140° are Cu–O–Cu at 3.87 Å (177°), all opposed.", "This is the lowest state found from 15 collinear starts. The list's distances and energies, per Cu, are from rougher runs with fewer k-points, on the structure relaxed from parallel spins. With the two compared states relaxed and with the full k-points, this state lies 155 meV per Cu below the state without moments. The list leaves out further states, from −8.6 up. In the list, the state at 0 is a metal.", "The electrons with a U may settle in several states, and this is the lowest that a search found in this cell."]}}